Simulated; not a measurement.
{"material": "amorphous Al₆₂Hf₃₈ oxide", "nominal_atomic_percent": {"Al": 23.05, "Hf": 14.13, "O": 62.83}, "how_its_cells_were_made": "The learned potential PET-MAD-S 1.6 cooled 6 melts of about 100 atoms (starting temperature 3900 to 4100 K) at 85 to 91 K/ps, with its pressure corrected to DFT's, to 45% of their starting temperature, and then to 300 K in a few ps. VASP, in r²SCAN+rVV10 without spin, then relaxed each glass's atoms and volume at 0 K. Springs kept the hot anions from pairing. So fast a quench leaves more disorder than a real glass has, and the composition may really crystallise or unmix.", "cell": "Number 6 of 6. One cell's values scatter about the glass's.", "atoms_in_the_cell": {"Al": 24, "Hf": 14, "O": 64}, "structure": {"method": "A learned potential's quench, last relaxed in r²SCAN+rVV10 by our DFT code.", "cubic_cell_side_angstrom": 10.396, "positions_angstrom": {"Al": [[5.26, 2.27, 0.71], [4.66, 4.71, 4.52], [2.39, 9.75, 10.14], [3.95, 1.53, 6.11], [6.38, 0.73, 5.27], [2.26, 3.91, 2.2], [1.51, 1.2, 4.08], [5.7, 10.18, 2.44], [5.98, 6.95, 2.58], [4.94, 0.97, 8.46], [7.57, 2.92, 9.64], [0.08, 8.03, 9.45], [8.74, 8.13, 3.8], [0.79, 6.39, 3.55], [0.36, 4.05, 4.83], [9.72, 2.85, 1.31], [3.09, 7.24, 8.86], [5.02, 8.93, 7.15], [6.45, 7.85, 5.23], [9.94, 0.63, 9.64], [8.12, 5.84, 0.35], [7.18, 4.1, 2.67], [4.01, 5.07, 0.34], [4.1, 2.25, 3.47]], "Hf": [[8.73, 1.37, 3.68], [9.95, 2.34, 6.84], [3.29, 7.46, 5.17], [1.88, 9.83, 6.84], [3.26, 7.6, 1.61], [6.17, 5.91, 8.32], [8.82, 9.39, 6.74], [3.1, 4.12, 7.13], [7.03, 3.47, 6.37], [0.57, 5.12, 9.97], [2.23, 2.25, 9.7], [0.25, 9.68, 2.05], [9.43, 5.98, 6.74], [7.36, 9.21, 9.82]], "O": [[8.02, 1.66, 5.59], [7.1, 7.22, 9.84], [10.04, 4.91, 8.23], [6.71, 9.92, 1.03], [4.71, 0.95, 4.56], [5.76, 1.67, 6.74], [6.57, 3.21, 1.3], [9.31, 9.78, 3.78], [1.43, 6.83, 9.12], [10.33, 0.21, 6.46], [4.18, 5.83, 9.1], [3.61, 8.37, 10.08], [6.38, 3.91, 4.32], [3.92, 10.38, 7.17], [3.41, 5.56, 5.69], [0.09, 2.16, 4.64], [9.52, 9.37, 0.05], [8.21, 2.8, 7.91], [0.97, 4.63, 3.22], [8.7, 3.23, 2.83], [4.85, 6.28, 1.32], [9.16, 4.02, 5.72], [2.27, 1.03, 5.65], [6.9, 0.57, 3.53], [2.37, 2.3, 3.05], [5.84, 9.72, 8.57], [7.54, 5.4, 6.94], [8.9, 1.93, 10.37], [4.81, 8.7, 5.3], [6.02, 1.94, 9.54], [3.85, 3.31, 0.36], [7.33, 5.8, 2.06], [2.11, 4.16, 8.9], [1.58, 8.58, 0.96], [1.1, 3.29, 0.82], [0.53, 1.77, 8.52], [9.29, 4.44, 0.61], [4.74, 1.26, 2.04], [1.28, 9.36, 8.74], [4.75, 8.62, 2.44], [4.02, 4.08, 2.94], [7.14, 4.7, 9.63], [8.44, 7.58, 5.47], [9.54, 7.84, 7.84], [1.27, 3.59, 6.33], [3.59, 0.68, 9.79], [3.51, 2.28, 7.86], [5.33, 4.35, 7.23], [3.91, 3.17, 5.3], [1.17, 0.63, 0.26], [2.41, 7.04, 3.37], [2.41, 5.53, 1.04], [1.68, 10.08, 3.25], [0.34, 5.92, 5.19], [6.08, 7.46, 7.03], [10.07, 7.53, 2.84], [9.67, 6.73, 10.39], [5.34, 6.4, 4.22], [1.59, 8.43, 5.58], [7.04, 8.1, 3.46], [8.56, 10.37, 8.44], [3.43, 7.95, 7.32], [10.04, 1.24, 2.15], [6.95, 9.6, 5.96]]}}, "density": {"method": "The volume that VASP's r²SCAN+rVV10 gave after the learned potential's quench.", "known_error": "It was 4% from the measured density (root mean square) in 45 oxide glasses and dense films.", "g_per_cm3": 6.16}, "thermal_conductivity": {"method": "Calculated by the harmonic theory of Allen and Feldman, in r²SCAN+rVV10 without spin, by our plane-wave PAW DFT code. That relaxed the cell's atoms again at its volume, to 0.003 eV/Å, and found its force constants by perturbation theory, at 500 eV and Γ. They were interpolated to 4×4×4 wavevectors, with the long-ranged forces of the Born charges. A mode's diffusivity sums its couplings to the others by the heat flux, and we gave that sum's delta function a Gaussian's standard deviation of 1.4 meV, which is four spacings of the lower half of the modes. The modes have Bose–Einstein statistics, and the structure is frozen at every temperature. Anharmonicity, the long free paths of sound waves, any electrons' heat and a film's interfaces are left out.", "known_error": "It usually reads low, and it failed its check on films. For about 55 bulk oxide glasses at room temperature, it gave a median 0.8 of the measured value, and 0.65 to 1.1 for eight in ten. About a quarter of those were measured as diffusivities, which we multiplied by our own heat capacities. For 19 oxide and nitride films the median was 0.8 too, but that range was 0.5 to 1.6, and it predicted the changes between one laboratory's films no better than assuming none. In–Zn and In–Ga–Zn oxides read 0.45 to 0.75, and no oxide of Hf or Zr could be checked. Other temperatures are nearly unchecked, and the cold values can be much lower still, as Si₃N₄'s was at 100 K.", "at_300_k_w_per_m_k": 0.971, "along_x_y_and_z_at_300_k_w_per_m_k": [0.969, 1.02, 0.924], "by_temperature_w_per_m_k": {"100 K": 0.37, "150 K": 0.574, "200 K": 0.743, "250 K": 0.873, "300 K": 0.971, "400 K": 1.1, "500 K": 1.17, "600 K": 1.22}}, "dielectric_response": {"method": "Perturbation theory in r²SCAN+rVV10 by our DFT code, on a shifted 2×2×2 mesh, with the ions' part from the harmonic modes at Γ. One soft mode can dominate that part in a cell.", "known_error": "These weren't themselves checked against measurements. In 356 oxide cells both constants were a median 2% above those of a method in VASP, whose static constant erred by about 25% against measured oxides. That one was 1.6 to 1.8 times too high for five of nine films with much La or Zr, and only 0.4 to 0.6 of the four highest measured constants, those of Nb₂O₅, SrTa₂O₆, LaLuO₃ and a bismuth borate.", "electronic_dielectric_constant": 3.52, "static_dielectric_constant": 12.7, "mean_born_charges_e": {"Al": 2.96, "Hf": 4.62, "O": -2.12}}, "run_times": ["r²SCAN+rVV10 relaxation, perturbation theory with a field and Allen–Feldman sums in our DFT code (102 atoms): 546 s on 16 vCPUs (AMD EPYC)."]}